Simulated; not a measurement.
{"formula": "Nb2Ru3Ga", "space_group": "P4/mmm", "property": "Mössbauer parameters", "of": {"nucleus": "99Ru"}, "method": {"name": "r²SCAN", "program": "dft", "known_error": "In our tests its isomer shifts missed 11 measured ones by 0.06 mm/s on average, of a range of 1.9."}, "notes": ["The parameters are for atoms at rest. Velocities are for the γ ray of 89.4 keV. The coupling is eQVzz, for the excited level's tabulated quadrupole moment Q of +231 mb (Stone, IAEA, INDC(NDS)-0833, 2021). A site's number counts its element's sites in the structure's order.", "The hyperfine field rests on the calculated magnetic order, leaves out its orbital and dipolar parts, which can be as large, and isn't given as a value. In our tests on two oxides, with parallel spins, it was 0.9 and 2.9 times the measured one.", "The isomer shift is against Ru metal, from the density at the nucleus by a straight line that is fitted to the measured shifts of 11 sites. Four of those are complex ions, which we calculated in salts of our own choice. We haven't compared this nucleus's calculated couplings with measured ones.", "The gradients are those of the magnetic state, whose order, uneven filling of the orbitals or slight distortion can give a site a gradient or an asymmetry that the structure's symmetry forbids."], "caution": "The crystal's structure or ground state is in some doubt; see the notes after the results.", "structure": {"cell": {"a": 3.13, "c": 9.204}, "sites": [["Nb", "2g", 0, 0, 0.1746], ["Ru", "1c", 0.5, 0.5, 0], ["Ru", "2h", 0.5, 0.5, 0.34], ["Ga", "1b", 0, 0, 0.5]], "relaxed_in": "r²SCAN", "starting_structure": "a calculated one from the Alexandria database"}, "values": {"sites": {"Ru1": {"isomer_shift_mm_per_s": 0.04, "quadrupole_coupling_mm_per_s": -0.16, "Vzz_1e21_V_per_m2": -2.04, "asymmetry": 0, "Vzz_axis": "along c", "contact_hyperfine_field_T": null}, "Ru2": {"isomer_shift_mm_per_s": -0.3, "quadrupole_coupling_mm_per_s": -0.42, "Vzz_1e21_V_per_m2": -5.39, "asymmetry": 0, "Vzz_axis": "along c (towards a neighbouring Ru)", "contact_hyperfine_field_T": null}}, "mean_isomer_shift_mm_per_s": -0.19}, "ground_state": {"method": "r²SCAN", "program": "dft", "energy_above_hull_meV_per_atom": 100, "magnetic_order": "ferromagnetic", "kind_of_order_is_decided_in_this_method": false}, "notes_on_the_results": {"notes": ["At Ru1 the calculation gives a contact hyperfine field of −2.3 T, counted as positive along the crystal's net spin moment.", "At Ru2 the calculation gives a contact hyperfine field of +1.7 T, counted as positive along the crystal's net spin moment.", "By Löwdin's projections, Ru1's d orbitals hold 7.28 electrons, and dxy + dx²−y² − (dxz + dyz)/2 − dz² is −0.01, with z along the axis of Vzz; Ru2's d orbitals hold 7.40 electrons, and dxy + dx²−y² − (dxz + dyz)/2 − dz² is −0.05, with z along the axis of Vzz. These counts move charge from anions to cations, so they compare only between sites with like neighbours, and to about 0.03 electron. A positive imbalance makes Vzz more positive, but uneven p orbitals, which aren't counted, often outweigh it.", "The remaining notes are on the crystal's structure and ground state.", "The magnetic order is undecided, since the lowest states are too close to rank with confidence. DFT often gives a metal weak moments that the real one lacks, so this one's may not be real."]}, "run_times": {"this_property": ["r²SCAN single point with electric field gradients, 2 runs (6 atoms, spin-polarised): 24 s (2,000 k-points) and 71 s (4,332 k-points) on 16 vCPUs (Intel Xeon).", "r²SCAN single point (6 atoms, 968 k-points, spin-polarised): 86 s on 4 vCPUs (Intel Xeon).", "Together these used 31 vCPU-minutes."]}}